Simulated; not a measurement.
{"formula": "LaYGaSi", "space_group": "Amm2", "property": "a calculation that gave no result", "of": {"calculation": "magnetocrystalline anisotropy", "settings": {"functional": "r2SCAN", "self-consistent": false}}, "method": {"name": "magnetocrystalline anisotropy, for the crystal as relaxed in r²SCAN", "program": "dft"}, "caution": "The crystal's structure or ground state is in some doubt; see the notes after the results.", "structure": {"cell": {"a": 4.038, "b": 4.435, "c": 11.164}, "sites": [["La", "2a", 0, 0, 0], ["Y", "2b", 0.5, 0, 0.2807], ["Ga", "2b", 0.5, 0, 0.5777], ["Si", "2a", 0, 0, 0.7174]], "relaxed_in": "r²SCAN", "starting_structure": "a calculated one from the Alexandria database"}, "ground_state": {"method": "r²SCAN", "program": "dft", "energy_above_hull_meV_per_atom": 31, "magnetic_order": "ferromagnetic", "kind_of_order_is_decided_in_this_method": false}, "notes_on_the_results": {"notes": ["The anisotropy is not settled, since the spins' response to spin–orbit coupling could not be solved.", "The remaining notes are on the crystal's structure and ground state.", "The magnetic order is undecided, since a rougher run with opposed spins, which are slight within the atomic spheres, ended near or below parallel spins and wasn't followed up. DFT often gives a metal weak moments that the real one lacks, so this one's may not be real."]}, "run_times": {"this_calculation": ["r²SCAN single point with force-theorem magnetic anisotropy, stopped by an error (4 atoms, 540 k-points, spin-polarised): 35 s on 16 vCPUs (AMD EPYC)."]}}